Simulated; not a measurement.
{"film": "amorphous InGaZnO₄", "defect": "one H in an oxygen vacancy", "method": "Plane-wave PAW DFT in VASP 6.6.1, with the potentials In_d, Ga_d_GW, Zn, O and H, at 450 eV, in a periodic amorphous cell of about 72 metal atoms, made self-consistent at the one k-point (¼, ¼, ¼). Each run begins with a rough one in PBEsol, which in a charged cell gives a BRMIX warning, as it starts from neutral atoms. Every run is a single point at a structure that r²SCAN relaxed in our DFT code, in a cell that a learned potential had quenched. A defect's structure is a minimum from a search about one site. It needn't be the lowest there, nor its charge the stable one. The cell has one defect for about 100 O, and a uniform background cancels any charge. Its O are matched to the perfect film's by the least movement, which also names any vacant site, and a distance from the defect is from the nearest of that site and its H. r²SCAN and LAK are meta-GGAs, and HSE06 is a screened hybrid. A quadrupole coupling, as NMR sees it, is C_Q = eQV_zz/h, where V_zz is the largest principal value in size of the electric field gradient at the nucleus, with the atoms at rest and no spin. η is that tensor's asymmetry, from 0 to 1, and near 1 the sign of C_Q means little. Q is 2.85783 for ²H, −25.58 for ¹⁷O, 772 for ¹¹⁵In, 107 for ⁷¹Ga and 122 for ⁶⁷Zn, in mb (Pyykkö, Mol. Phys. 116, 1328, 2018), the last good to 8%. The cores are frozen, so their polarisation is left out. The atoms described are any H, any hydroxyl's O, the nearest metal to any H on metal and, where electrons are trapped, the nearby metal or pair of metals whose spheres gain most s electrons in r²SCAN. Beside an H, those must also match the metals that hold the electrons in our DFT code. If that leaves no O or no metal, the most changed one is added, which is that within 4 Å whose 1s level the defect moves most, up or down. In, Ga and Zn count as bonded to O within 2.65, 2.35 and 2.5 Å, and to H within 2.45, 2.2 and 2.25, and H to O within 1.3.", "film's_making": "The film is modelled by 8 cubic, periodic and stoichiometric cells of 168 atoms, with no surface and no hydrogen of their own. A learned potential cooled each from a melt, at 10 K/ps from 1,900 to 700 K, at no pressure. r²SCAN relaxed the cells to zero pressure, though a cube keeps a shear stress of about 1 GPa, and aged them: it put a vacancy (neutral, and +2) or a proton at each O, or a hydride beside each metal atom, relaxed, undid that and relaxed again, and kept any form that was over 0.04 eV lower with no O–O or metal–metal bond. A wider search can still find lower ones. A sputtered or ALD film isn't made so, and its structure may differ.", "known_errors": "Against PySCF's r²SCAN with all electrons in 11 small molecules, the gradients at In, Ga and Zn were on average 10 to 12% too small with the usual potentials, and 2 to 4% with semicore ones, which free the next s and p shells. With either they were about 4% too small at O, and 3% too large at H. In four cells of amorphous InGaZnO₄, semicore potentials raised In's by 10%, Ga's by 9% and Zn's by 4%. No value here is corrected for that. In five defects' cells with the usual potentials, a cutoff of 600 eV or four k-points moved an element's in r²SCAN by under 1% on average. No larger cell was tried, and no second code has repeated a film.", "lab_check": "Against seven measured couplings of Zn, Ga and O in crystalline oxides and hydroxides, r²SCAN's median miss was 20%, which misses our bar of 15%, LAK's 20% and HSE06's 18%. r²SCAN's were 20 to 26% too small at three Ga, 43% at the one Zn, and up to 17% too large at three O. With semicore potentials, which we tried afterwards, its median miss was 18%. We found none at In or H, or in a film.", "series": "Quadrupole couplings: single H atoms in oxygen vacancies in amorphous InGaZnO₄", "cell": {"name": "cell 2, site 136", "atoms_with_no_defect": "In24 Ga24 Zn24 O96", "side_Å": 12.93, "film's_density_g/cm³": 5.84}, "charge": "+1", "hydrogen_is": "H on metal", "metals_about_the_vacant_site_in_the_perfect_film": "GaZn2", "atoms_within_4_Å_of_the_defect_or_described_below,_by_their_numbers_in_this_cell,_xyz_in_Å": "the vacant site: 0.61 0.05 -0.63; H 167: 0.00 0.00 0.00; Zn 71: 0.62 -1.35 0.52; Zn 51: -1.69 0.47 0.48; O 114: -1.19 1.02 2.29; O 138: -2.55 -0.90 -1.07; O 165: 0.04 -2.88 -0.61; O 133: -2.41 1.79 -0.77; O 113: 2.43 -1.96 -2.19; O 123: 1.31 2.60 1.18; O 92: 1.54 -2.03 2.01; O 77: 0.47 -0.63 -3.96; Ga 32: 2.25 -0.80 -3.56; Zn 49: -1.73 -2.48 -1.70; O 121: 2.94 0.82 -3.11; Zn 65: 0.29 2.07 2.87; Zn 52: 3.63 1.70 -1.62; O 82: -3.40 -0.39 1.43; Ga 43: 1.49 -3.42 -1.65; O 95: 3.65 0.38 1.68; Ga 45: -3.30 0.57 -1.87; Ga 35: 3.05 2.13 1.67", "about_this_form": ["The film doesn't go back once this defect is undone, so its changes include a lasting rearrangement."], "nuclei": [{"nucleus": "²H of atom 167", "is": "an H on metal", "neighbours_(and_how_many_O_each_metal_has)": "Zn at 1.57 Å (2 O), Zn at 1.82 Å (4 O); nearest O at 2.77 and 2.91 Å", "C_Q_MHz": {"r²SCAN": 0.07, "LAK": 0.072, "HSE06": 0.071}, "η": {"r²SCAN": 0.36, "LAK": 0.35, "HSE06": 0.37}}, {"nucleus": "¹⁷O of atom 92", "is": "the most changed O within 4 Å", "neighbours_(and_how_many_O_each_metal_has)": "Ga at 1.84 Å (4 O), Zn at 1.89 Å (2 O), Zn at 1.98 Å (4 O)", "from_the_defect_Å": 3.25, "in_the_perfect_film": "Ga at 1.80 Å (4 O), Zn at 1.90 Å (4 O), Zn at 1.95 Å (4 O)", "moved_from_there_Å": 0.73, "in_the_perfect_film_in_r²SCAN": {"C_Q_MHz": 5.0, "η": 0.41}, "C_Q_MHz": {"r²SCAN": 3.64, "LAK": 3.32, "HSE06": 3.83}, "η": {"r²SCAN": 0.65, "LAK": 0.7, "HSE06": 0.65}}, {"nucleus": "⁶⁷Zn of atom 71", "is": "the nearest metal to an H on metal", "neighbours": "O at 1.89 and 1.99 Å; H at 1.57 Å; nearest metal Zn at 2.94 Å", "from_the_defect_Å": 1.57, "in_the_perfect_film": "O at 1.90, 1.93, 2.06 and 2.14 Å; nearest metal Ga at 3.03 Å", "moved_from_there_Å": 0.73, "in_the_perfect_film_in_r²SCAN": {"C_Q_MHz": -24.3, "η": 0.53}, "C_Q_MHz": {"r²SCAN": 53.9, "LAK": 54.3, "HSE06": 54.5}, "η": {"r²SCAN": 0.52, "LAK": 0.5, "HSE06": 0.56}}], "other_atoms_within_4_Å": {"columns": "the atom (and its neighbours), its distance from the defect in Å, C_Q in MHz in the perfect film in r²SCAN, the same here in r²SCAN, LAK and HSE06, and η here in r²SCAN", "rows": ["Zn 51 (4 O and 1 H, was 4 O) 1.82 31.1 -19.6 -19.7 -20.0 0.19", "O 114 (GaZn2) 2.77 4.85 4.05 3.57 4.29 0.88", "O 138 (InGaZn2) 2.91 -3.08 -3.12 -2.90 -3.26 0.36", "O 165 (InGaZn2) 2.94 -1.94 -2.11 -2.04 -2.17 0.41", "O 133 (InGaZn) 3.10 5.10 4.74 4.36 4.94 0.64", "O 113 (Ga2Zn) 3.13 5.16 4.28 3.93 4.44 0.90", "O 123 (Ga2Zn) 3.14 4.74 4.64 4.31 4.80 0.72", "O 77 (GaZn2) 3.40 4.02 4.33 4.04 4.44 0.38", "Ga 32 (4 O) 3.46 16.0 8.0 8.0 8.4 0.27", "Zn 49 (4 O) 3.46 -23.4 -24.6 -24.9 -25.9 0.89", "O 121 (InGaZn) 3.49 4.87 5.04 4.61 5.28 0.39", "Zn 65 (4 O) 3.55 -31.8 36.9 37.8 37.2 0.50", "Zn 52 (4 O) 3.57 40.2 -42.7 -42.7 -44.7 0.97", "O 82 (InGaZn2, was InGaZn) 3.71 -4.81 3.14 2.94 3.29 0.87", "Ga 43 (4 O) 3.72 -11.5 -6.2 -6.2 -6.6 0.92", "O 95 (Ga2Zn) 3.83 4.69 5.19 4.76 5.43 0.71", "Ga 45 (4 O) 3.84 -15.2 -15.6 -15.6 -16.3 0.54", "Ga 35 (5 O) 3.94 23.1 13.9 14.1 14.4 0.87"]}, "run_times": ["r²SCAN ground state, with core levels and field gradients, in VASP, 2 runs (168 atoms): 722 to 1,333 s each on 16 vCPUs (AMD EPYC).", "LAK ground state, with core levels and field gradients, in VASP (168 atoms): 760 s on 16 vCPUs (Intel Xeon).", "HSE06 ground state, with core levels and field gradients, in VASP (168 atoms): 3,053 s on 16 vCPUs (AMD EPYC)."]}